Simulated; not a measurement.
{"formula": "Li2NbVOs2Ge2", "space_group": "P-4m2", "property": "band gap", "method": {"name": "HSE06, without phonons or spin–orbit coupling, but for the values that name the coupling", "program": "dft", "known_error": "In our tests on 13 compounds of Ru, Rh or Os without moments, to which it gave under 2.3 eV, HSE06's gap was always wider than the measured one, by 0.35 eV on average."}, "notes": ["HSE06's band edges were sought on its k-mesh, at points where the ground state's bands lie at or near their edges, and where its own levels pointed to a narrower gap. So a place that symmetry doesn't fix is usually taken from those bands, and is only rough.", "The change that spin–orbit coupling makes to the gap is from HSE06 made self-consistent with it.", "Coordinates of k are in the reciprocal axes of the conventional cell."], "values": {"band_gap_eV": 0.69, "gap_type": "indirect", "valence_top_at": "R", "conduction_bottom_at": "near k = (0.32, 0.32, 0.5)", "least_direct_gap_eV": 1.39, "least_direct_gap_at": "R", "band_gap_with_spin_orbit_eV": 0.58, "least_direct_gap_with_spin_orbit_eV": 1.37}, "structure": {"cell": {"a": 4.258, "c": 6.046}, "sites": [["Li", "2g", 0, 0.5, 0.2636], ["Nb", "1a", 0, 0, 0], ["V", "1c", 0.5, 0.5, 0.5], ["Os", "2g", 0, 0.5, 0.7427], ["Ge", "1b", 0.5, 0.5, 0], ["Ge", "1d", 0, 0, 0.5]], "relaxed_in": "r²SCAN", "starting_structure": "a calculated one from the Open Quantum Materials Database"}, "ground_state": {"method": "r²SCAN", "program": "dft", "energy_above_hull_meV_per_atom": 0, "band_gap_eV": 0.18, "band_gap_with_spin_orbit_eV": 0.17, "magnetic_order": "none"}, "run_times": {"this_property": ["HSE06 single point with band energies, 2 runs (8 atoms): 14 s (32 k-points, bands at 2 k-points) and 70 s (245 k-points, bands at 10 k-points) on 16 vCPUs (Intel Xeon).", "HSE06+SOC single point with band energies (8 atoms, 32 k-points, bands at 2 k-points): 74 s on 16 vCPUs (Intel Xeon).", "Together these used 42 vCPU-minutes."]}}